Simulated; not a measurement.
{"formula": "BaW2TeO9", "space_group": "P2_1", "property": "vacancy", "of": {"defect": "O vacancy", "site": ["O", "2a", 0.0399, 0.4813, 0.8289], "charge": 0}, "method": {"name": "r²SCAN supercell, relaxed in a fixed cell", "program": "dft", "known_error": "In 25 pure metals the vacancy's energy was 0.3 eV from the measured one on average and up to 1.1 eV off, and O's in twelve oxides 0.8 eV and up to 1.9; no alloy or metallic compound was checked, and of magnetic compounds only two oxides, whose O vacancies were 0.3 and 0.9 eV too high."}, "notes": ["It is in a supercell of 104 atoms that repeats every 11.6 Å.", "In the compound the chemical potential of O is at most its element's, and wherever it is lower, the vacancy costs less by as much.", "Only the neutral defect was calculated, though in a crystal with a gap a charged one may cost less.", "An element's sites are numbered in the order in which the structure lists them.", "The values leave out spin–orbit coupling.", "The remaining notes are on the crystal's structure and ground state.", "A real form can lie above another if it is made at high pressure or temperature. DFT can also misrank two forms, as r²SCAN puts rutile above anatase, and hcp Co above bcc.", "In a wide-gap oxide of Ti, V, Nb, Ta, Mo or W, the gap in r²SCAN is typically 0 to 15% below the measured edge of absorption, by our tests."], "caution": "The crystal's structure or ground state is in some doubt; see the notes after the results.", "values": {"formation_energy_with_its_atom_put_in_its_element_eV": 3.19, "the_same_with_no_atom_moved_eV": 3.71, "element_as": "O₂ molecules", "change_of_net_moment_muB": 0.0}, "structure": {"cell": {"a": 5.518, "b": 7.471, "c": 8.914, "beta": 90.38}, "sites": [["Ba", "2a", 0.2339, 0, 0.4372], ["W", "2a", 0.2797, 0.5201, 0.2638], ["W", "2a", 0.2777, 0.6985, 0.8243], ["Te", "2a", 0.1231, 0.2588, 0.9134], ["O", "2a", 0.0117, 0.144, 0.7037], ["O", "2a", 0.0399, 0.4813, 0.8289], ["O", "2a", 0.0494, 0.3413, 0.1254], ["O", "2a", 0.2074, 0.6779, 0.0564], ["O", "2a", 0.2123, 0.7195, 0.6314], ["O", "2a", 0.2692, 0.3719, 0.416], ["O", "2a", 0.4668, 0.9047, 0.8562], ["O", "2a", 0.4826, 0.0463, 0.1712], ["O", "2a", 0.478, 0.6844, 0.3334]], "relaxed_in": "r²SCAN", "starting_structure": "a measured one from the Crystallography Open Database"}, "ground_state": {"method": "r²SCAN", "program": "dft", "energy_above_hull_meV_per_atom": 8, "magnetic_order": "none"}, "notes_on_the_results": {"notes": ["Of the sites that DFT relaxed, the cheapest is O2.", "Relaxing moves the nearest atoms: 1 Te by 0.21 Å inwards; 1 W by 0.06 Å outwards.", "The crystal's gap in r²SCAN is 3.68 eV, and the vacancy leaves 2.0 electrons in it, about 1.7 eV above the valence band.", "A learned potential (PET-OMat) gave DFT its first guesses, and looked for other minima only at other sites. Also relaxed: O3 from the undistorted crystal, 0.61 eV higher (its largest move is Te's 0.51 Å and its highest filled level lies about 1.3 eV above the valence band); O3 from its first guess, 0.74 eV higher (its largest move is O's 1.87 Å, its shortest new contact is O–W at 2.23 Å and its highest filled level lies about 2.0 eV above the valence band); O5, 0.74 eV higher (its largest move is O's 1.32 Å, its shortest new contact is O–O at 2.83 Å and its highest filled level lies about 2.0 eV above the valence band); O8 from its first guess, 0.74 eV higher; O8 from the undistorted crystal, 1.16 eV higher; O9, 1.90 eV higher; O7 from the undistorted crystal, 2.39 eV higher. O6 doesn't count, since on relaxing a neighbour moves into the vacancy. Further sites were relaxed only with that potential, which can't rule out O1 and O4.", "The remaining notes are on the crystal's structure and ground state.", "The crystal lies 8 meV per atom above another structure of this formula, in space group Pnma."]}, "run_times": {"this_property": ["The learned potential PET-OMat, relaxations of a supercell with a vacancy (103 atoms, 9 defect positions): 6.9 min on 16 vCPUs (AMD EPYC).", "r²SCAN relaxation in a fixed cell, 14 runs (9 k-points): from 63 s (103 atoms, 7 steps) to 5.6 min (103 atoms, 25 steps) on 16 vCPUs (Intel Xeon), summing to 46 min.", "r²SCAN single point, 34 runs (103 atoms): from 46 s (9 k-points) to 2.9 min (9 k-points, spin-polarised) on 16 vCPUs (Intel Xeon), summing to 65 min.", "r²SCAN single point, 2 runs (26 atoms): 42 s (36 k-points) and 54 s (48 k-points) on 4 vCPUs (Intel Xeon).", "Together these used 31 vCPU-hours.", "Its runs, timed or not, include those on the perfect crystal, but not any shared ones behind its element's energy."]}}